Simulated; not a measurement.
{"formula": "LaHfF7", "space_group": "P2_1", "property": "band gap under pressure", "method": {"name": "r²SCAN, from cells of slightly less and more volume with the shape and atoms relaxed, at 0 K", "program": "dft", "known_error": "In our tests of r²SCAN on nine mostly stiff crystals without moments, the gap's dE/d ln V was on average 1.0 eV from the measured one and its dE/dP 7 meV per GPa, though a soft crystal's error per GPa can be many times that."}, "notes": ["The slopes leave out spin–orbit coupling, which can change them.", "The remaining notes are on the crystal's structure and ground state.", "The gap of a halide in r²SCAN is typically 25 to 35% too narrow, by our tests."], "caution": "Some of these results are doubtful; see the notes after them.", "values": {"gap_slope_with_pressure_meV_per_GPa": null, "gap_slope_with_log_volume_eV": null, "least_direct_gap_slope_with_log_volume_eV": null, "hydrostatic_bulk_modulus_GPa": null}, "structure": {"cell": {"a": 6.344, "b": 5.887, "c": 8.525, "beta": 102.42}, "sites": [["La", "2a", 0.159, 0, 0.1879], ["Hf", "2a", 0.3097, 0.0101, 0.7233], ["F", "2a", 0.0704, 0.7851, 0.7126], ["F", "2a", 0.063, 0.6757, 0.0294], ["F", "2a", 0.1035, 0.2719, 0.7071], ["F", "2a", 0.2638, 0.0006, 0.4841], ["F", "2a", 0.3539, 0.0195, 0.9629], ["F", "2a", 0.4584, 0.7428, 0.2702], ["F", "2a", 0.459, 0.2719, 0.257]], "relaxed_in": "r²SCAN", "starting_structure": "a calculated one from the Materials Project"}, "ground_state": {"method": "r²SCAN", "program": "dft", "energy_above_hull_meV_per_atom": 27, "band_gap_eV": 7.37, "band_gap_with_spin_orbit_eV": 7.29, "magnetic_order": "none"}, "notes_on_the_results": {"notes": ["Under pressure the structure rearranges, with atoms moving by up to 0.15 Å, so the numbers that follow may be far off, and don't count as results. With 2% less and more volume (steps of 0.02 in ln V), and the shape and atoms relaxed, the pressure changes by +0.71 and −0.85 GPa, which is a bulk modulus of 38.9 GPa. Each 1% of volume changes a by −0.01%, b by 0.78% and c by 0.28%, and the angles too. The r²SCAN gap changes by +77 meV when squeezed and by −104 meV when stretched. Those make no single slope. The squeezed side alone gives a dE/d ln V of −3.86 eV and the stretched side −5.18, and neither counts as a result. The least direct gap changes by +79 meV when squeezed and by −108 meV when stretched. Those make no single slope. The squeezed side alone gives a dE/d ln V of −3.97 eV and the stretched side −5.42, and neither counts as a result."]}, "run_times": {"this_property": ["r²SCAN relaxation in a fixed cell, 9 runs (18 atoms, 120 k-points): from 26 s (4 steps) to 43 s (5 steps) on 16 vCPUs (AMD EPYC), summing to 5.1 min.", "r²SCAN single point with band energies, 3 runs (18 atoms, 36 k-points): from 12 s (bands at 51 k-points) to 13 s (bands at 50 k-points) on 16 vCPUs (AMD EPYC), summing to 37 s.", "Together these used 91 vCPU-minutes."]}}